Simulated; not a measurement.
{"series": "A molecule breaks one of a surface atom's bonds (the etchant: HF; the proton's relay: none; the surface: Si(100)-(2×1), with one F on each dimer atom; the site: 1; the atom's end groups: F₂; the atom's bonds to the solid: 2; the earlier steps: 1 × F₂; the kind of bond: one to the solid)", "what_changes": "the atom's replaced neighbours, and where an atom has unlike bonds the one that breaks", "about": "These values are gathered from the members' own records, and the series may have further members that aren't given here. A pair of members is compared in the methods that have both. The methods disagree on it if two put it in opposite orders, each by more than any stated margin, and it's otherwise too close to tell if one is within that margin. Signs are counted likewise. A percentage is null where the mean size is within the margin. Agreement between methods doesn't show that they're right.", "quantities": [{"quantity": "the barrier from the lowest earlier minimum on the surface to the saddle, in eV", "methods_and_checks": ["Plane-wave PAW DFT on slabs in the DFT code, with no zero-point terms. A learned potential proposed the structures, r²SCAN+rVV10 converged them, and any other method is a single point on those. Where 17 saddles from the same search were set against experiments, mostly for small molecules on silicon and metals, r²SCAN+rVV10's energy from the gas was off by 0.38 eV on average (70% of their mean size), and too low in 16. Against seven measured activation energies of eliminations from silanes, halodisilanes and germanes in the gas, r²SCAN+rVV10 with zero-point terms was off by 0.18 eV on average (8%), and missed our mark on the changes between like reactions (0.28 eV off, or about 100% of their mean size). On those molecules ωB97M-V (7%) and CCSD(T) (5%) met our marks. The highest step of one atom's removal didn't predict the measured activation energies of eight whole etches of Si and SiO₂, and missed our mark. Three of those, all by halogens or their atoms, had a stage for which no path to a stable product was found, and the other five were off by 0.8 eV on average (about 80%). RPBE has no dispersion term, so can put a state that dispersion binds, as it does a large adsorbed molecule, far too high. The methods' agreement is therefore also counted without it. A value “on a cluster” is a hybrid's on the slab, corrected to the named method on a cluster that is cut from it, and so isn't independent of that hybrid's."], "members": [{"member": "1 Ge, bond to *Ge (a back bond)", "r²SCAN+rVV10": 1.32, "CCSD(T) on a cluster": 1.66, "HSE06-D3(BJ)": 1.47, "rev-vdW-DF2": 1.3, "RPBE": 1.33, "ωB97M-V": 1.56}, {"member": "2 Ge, bond to *Ge (a back bond)", "r²SCAN+rVV10": 1.31, "CCSD(T) on a cluster": 1.66, "HSE06-D3(BJ)": 1.45, "rev-vdW-DF2": 1.27, "RPBE": 1.3, "ωB97M-V": 1.56}, {"member": "3 Ge, bond to *Ge (a back bond)", "r²SCAN+rVV10": 1.21, "HSE06-D3(BJ)": 1.35, "rev-vdW-DF2": 1.18, "RPBE": 1.22, "ωB97M-V on a cluster": 1.33}, {"member": "none, bond to *Si (a back bond)", "r²SCAN+rVV10": 1.38, "CCSD(T) on a cluster": 1.76, "HSE06-D3(BJ)": 1.53, "rev-vdW-DF2": 1.37, "RPBE": 1.39, "ωB97M-V": 1.64}], "agreement": {"margin": 0.03, "all methods but CCSD(T) on a cluster and RPBE and ωB97M-V on a cluster": {"on_each_member's_sign": {"agree": 4, "disagree": 0}, "on_each_pair's_order": {"agree": 5, "disagree": 0, "too_close_to_tell": 1}}, "all methods": {"on_each_member's_sign": {"agree": 4, "disagree": 0}, "on_each_pair's_order": {"agree": 5, "disagree": 0, "too_close_to_tell": 1}}, "HSE06-D3(BJ) against r²SCAN+rVV10": {"on_each_member's_sign": {"agree": 4, "disagree": 0}, "on_each_pair's_order": {"agree": 5, "disagree": 0, "too_close_to_tell": 1}, "mean_difference": 0.145, "mean_absolute_difference_as_percent_of_the_mean_size": 11.1, "mean_absolute_difference_in_changes_between_members_as_percent_of_their_mean_size": 7.7}, "rev-vdW-DF2 against r²SCAN+rVV10": {"on_each_member's_sign": {"agree": 4, "disagree": 0}, "on_each_pair's_order": {"agree": 5, "disagree": 0, "too_close_to_tell": 1}, "mean_difference": -0.025, "mean_absolute_difference_as_percent_of_the_mean_size": 1.9, "mean_absolute_difference_in_changes_between_members_as_percent_of_their_mean_size": 19.2}, "ωB97M-V against r²SCAN+rVV10": {"on_each_member's_sign": {"agree": 3, "disagree": 0}, "on_each_pair's_order": {"agree": 2, "disagree": 0, "too_close_to_tell": 1}, "mean_difference": 0.25, "mean_absolute_difference_as_percent_of_the_mean_size": 18.7, "mean_absolute_difference_in_changes_between_members_as_percent_of_their_mean_size": 28.6}, "RPBE against r²SCAN+rVV10": {"on_each_member's_sign": {"agree": 4, "disagree": 0}, "on_each_pair's_order": {"agree": 5, "disagree": 0, "too_close_to_tell": 1}, "mean_difference": 0.005, "mean_absolute_difference_as_percent_of_the_mean_size": 0.8, "mean_absolute_difference_in_changes_between_members_as_percent_of_their_mean_size": 11.5}, "CCSD(T) on a cluster against r²SCAN+rVV10": {"on_each_member's_sign": {"agree": 3, "disagree": 0}, "on_each_pair's_order": {"agree": 2, "disagree": 0, "too_close_to_tell": 1}, "mean_difference": 0.357, "mean_absolute_difference_as_percent_of_the_mean_size": 26.7, "mean_absolute_difference_in_changes_between_members_as_percent_of_their_mean_size": 57.1}}}, {"quantity": "the largest rise on the whole way from the reactants to the products, any desorption included, in eV", "methods_and_checks": ["Plane-wave PAW DFT on slabs in the DFT code, with no zero-point terms. A learned potential proposed the structures, r²SCAN+rVV10 converged them, and any other method is a single point on those. Where 17 saddles from the same search were set against experiments, mostly for small molecules on silicon and metals, r²SCAN+rVV10's energy from the gas was off by 0.38 eV on average (70% of their mean size), and too low in 16. Against seven measured activation energies of eliminations from silanes, halodisilanes and germanes in the gas, r²SCAN+rVV10 with zero-point terms was off by 0.18 eV on average (8%), and missed our mark on the changes between like reactions (0.28 eV off, or about 100% of their mean size). On those molecules ωB97M-V (7%) and CCSD(T) (5%) met our marks. The highest step of one atom's removal didn't predict the measured activation energies of eight whole etches of Si and SiO₂, and missed our mark. Three of those, all by halogens or their atoms, had a stage for which no path to a stable product was found, and the other five were off by 0.8 eV on average (about 80%). RPBE has no dispersion term, so can put a state that dispersion binds, as it does a large adsorbed molecule, far too high. The methods' agreement is therefore also counted without it. A value “on a cluster” is a hybrid's on the slab, corrected to the named method on a cluster that is cut from it, and so isn't independent of that hybrid's."], "members": [{"member": "1 Ge, bond to *Ge (a back bond)", "r²SCAN+rVV10": 1.32, "CCSD(T) on a cluster": 1.66, "HSE06-D3(BJ)": 1.47, "rev-vdW-DF2": 1.3, "RPBE": 1.39, "ωB97M-V": 1.56}, {"member": "2 Ge, bond to *Ge (a back bond)", "r²SCAN+rVV10": 1.31, "CCSD(T) on a cluster": 1.66, "HSE06-D3(BJ)": 1.45, "rev-vdW-DF2": 1.27, "RPBE": 1.37, "ωB97M-V": 1.56}, {"member": "3 Ge, bond to *Ge (a back bond)", "r²SCAN+rVV10": 1.21, "HSE06-D3(BJ)": 1.35, "rev-vdW-DF2": 1.18, "RPBE": 1.3, "ωB97M-V on a cluster": 1.33}, {"member": "none, bond to *Si (a back bond)", "r²SCAN+rVV10": 1.38, "CCSD(T) on a cluster": 1.76, "HSE06-D3(BJ)": 1.53, "rev-vdW-DF2": 1.37, "RPBE": 1.46, "ωB97M-V": 1.64}], "agreement": {"margin": 0.03, "all methods but CCSD(T) on a cluster and RPBE and ωB97M-V on a cluster": {"on_each_member's_sign": {"agree": 4, "disagree": 0}, "on_each_pair's_order": {"agree": 5, "disagree": 0, "too_close_to_tell": 1}}, "all methods": {"on_each_member's_sign": {"agree": 4, "disagree": 0}, "on_each_pair's_order": {"agree": 5, "disagree": 0, "too_close_to_tell": 1}}, "HSE06-D3(BJ) against r²SCAN+rVV10": {"on_each_member's_sign": {"agree": 4, "disagree": 0}, "on_each_pair's_order": {"agree": 5, "disagree": 0, "too_close_to_tell": 1}, "mean_difference": 0.145, "mean_absolute_difference_as_percent_of_the_mean_size": 11.1, "mean_absolute_difference_in_changes_between_members_as_percent_of_their_mean_size": 7.7}, "rev-vdW-DF2 against r²SCAN+rVV10": {"on_each_member's_sign": {"agree": 4, "disagree": 0}, "on_each_pair's_order": {"agree": 5, "disagree": 0, "too_close_to_tell": 1}, "mean_difference": -0.025, "mean_absolute_difference_as_percent_of_the_mean_size": 1.9, "mean_absolute_difference_in_changes_between_members_as_percent_of_their_mean_size": 19.2}, "ωB97M-V against r²SCAN+rVV10": {"on_each_member's_sign": {"agree": 3, "disagree": 0}, "on_each_pair's_order": {"agree": 2, "disagree": 0, "too_close_to_tell": 1}, "mean_difference": 0.25, "mean_absolute_difference_as_percent_of_the_mean_size": 18.7, "mean_absolute_difference_in_changes_between_members_as_percent_of_their_mean_size": 28.6}, "RPBE against r²SCAN+rVV10": {"on_each_member's_sign": {"agree": 4, "disagree": 0}, "on_each_pair's_order": {"agree": 5, "disagree": 0, "too_close_to_tell": 1}, "mean_difference": 0.075, "mean_absolute_difference_as_percent_of_the_mean_size": 5.7, "mean_absolute_difference_in_changes_between_members_as_percent_of_their_mean_size": 19.2}, "CCSD(T) on a cluster against r²SCAN+rVV10": {"on_each_member's_sign": {"agree": 3, "disagree": 0}, "on_each_pair's_order": {"agree": 2, "disagree": 0, "too_close_to_tell": 1}, "mean_difference": 0.357, "mean_absolute_difference_as_percent_of_the_mean_size": 26.7, "mean_absolute_difference_in_changes_between_members_as_percent_of_their_mean_size": 57.1}}}, {"quantity": "the saddle's energy from the gas, in eV", "methods_and_checks": ["Plane-wave PAW DFT on slabs in the DFT code, with no zero-point terms. A learned potential proposed the structures, r²SCAN+rVV10 converged them, and any other method is a single point on those. Where 17 saddles from the same search were set against experiments, mostly for small molecules on silicon and metals, r²SCAN+rVV10's energy from the gas was off by 0.38 eV on average (70% of their mean size), and too low in 16. Against seven measured activation energies of eliminations from silanes, halodisilanes and germanes in the gas, r²SCAN+rVV10 with zero-point terms was off by 0.18 eV on average (8%), and missed our mark on the changes between like reactions (0.28 eV off, or about 100% of their mean size). On those molecules ωB97M-V (7%) and CCSD(T) (5%) met our marks. The highest step of one atom's removal didn't predict the measured activation energies of eight whole etches of Si and SiO₂, and missed our mark. Three of those, all by halogens or their atoms, had a stage for which no path to a stable product was found, and the other five were off by 0.8 eV on average (about 80%). RPBE has no dispersion term, so can put a state that dispersion binds, as it does a large adsorbed molecule, far too high. The methods' agreement is therefore also counted without it. A value “on a cluster” is a hybrid's on the slab, corrected to the named method on a cluster that is cut from it, and so isn't independent of that hybrid's."], "members": [{"member": "1 Ge, bond to *Ge (a back bond)", "r²SCAN+rVV10": 0.95, "CCSD(T) on a cluster": 1.35, "HSE06-D3(BJ)": 1.21, "rev-vdW-DF2": 1.02, "RPBE": 1.39, "ωB97M-V": 1.21}, {"member": "2 Ge, bond to *Ge (a back bond)", "r²SCAN+rVV10": 0.94, "CCSD(T) on a cluster": 1.35, "HSE06-D3(BJ)": 1.2, "rev-vdW-DF2": 1.0, "RPBE": 1.37, "ωB97M-V": 1.22}, {"member": "3 Ge, bond to *Ge (a back bond)", "r²SCAN+rVV10": 0.85, "HSE06-D3(BJ)": 1.1, "rev-vdW-DF2": 0.91, "RPBE": 1.3, "ωB97M-V on a cluster": 1.04}, {"member": "none, bond to *Si (a back bond)", "r²SCAN+rVV10": 1.01, "CCSD(T) on a cluster": 1.44, "HSE06-D3(BJ)": 1.28, "rev-vdW-DF2": 1.09, "RPBE": 1.46, "ωB97M-V": 1.29}], "agreement": {"margin": 0.03, "all methods but CCSD(T) on a cluster and RPBE and ωB97M-V on a cluster": {"on_each_member's_sign": {"agree": 4, "disagree": 0}, "on_each_pair's_order": {"agree": 5, "disagree": 0, "too_close_to_tell": 1}}, "all methods": {"on_each_member's_sign": {"agree": 4, "disagree": 0}, "on_each_pair's_order": {"agree": 5, "disagree": 0, "too_close_to_tell": 1}}, "HSE06-D3(BJ) against r²SCAN+rVV10": {"on_each_member's_sign": {"agree": 4, "disagree": 0}, "on_each_pair's_order": {"agree": 5, "disagree": 0, "too_close_to_tell": 1}, "mean_difference": 0.26, "mean_absolute_difference_as_percent_of_the_mean_size": 27.7, "mean_absolute_difference_in_changes_between_members_as_percent_of_their_mean_size": 12.2}, "rev-vdW-DF2 against r²SCAN+rVV10": {"on_each_member's_sign": {"agree": 4, "disagree": 0}, "on_each_pair's_order": {"agree": 5, "disagree": 0, "too_close_to_tell": 1}, "mean_difference": 0.0675, "mean_absolute_difference_as_percent_of_the_mean_size": 7.2, "mean_absolute_difference_in_changes_between_members_as_percent_of_their_mean_size": 14.3}, "ωB97M-V against r²SCAN+rVV10": {"on_each_member's_sign": {"agree": 3, "disagree": 0}, "on_each_pair's_order": {"agree": 2, "disagree": 0, "too_close_to_tell": 1}, "mean_difference": 0.273, "mean_absolute_difference_as_percent_of_the_mean_size": 28.3, "mean_absolute_difference_in_changes_between_members_as_percent_of_their_mean_size": 28.6}, "RPBE against r²SCAN+rVV10": {"on_each_member's_sign": {"agree": 4, "disagree": 0}, "on_each_pair's_order": {"agree": 5, "disagree": 0, "too_close_to_tell": 1}, "mean_difference": 0.443, "mean_absolute_difference_as_percent_of_the_mean_size": 47.2, "mean_absolute_difference_in_changes_between_members_as_percent_of_their_mean_size": 14.3}, "CCSD(T) on a cluster against r²SCAN+rVV10": {"on_each_member's_sign": {"agree": 3, "disagree": 0}, "on_each_pair's_order": {"agree": 2, "disagree": 0, "too_close_to_tell": 1}, "mean_difference": 0.413, "mean_absolute_difference_as_percent_of_the_mean_size": 42.8, "mean_absolute_difference_in_changes_between_members_as_percent_of_their_mean_size": 42.9}}}, {"quantity": "the adsorption energy, in eV", "methods_and_checks": ["Plane-wave PAW DFT on slabs in the DFT code, with no zero-point terms. A learned potential proposed the structures, r²SCAN+rVV10 converged them, and any other method is a single point on those. Where 17 saddles from the same search were set against experiments, mostly for small molecules on silicon and metals, r²SCAN+rVV10's energy from the gas was off by 0.38 eV on average (70% of their mean size), and too low in 16. Against seven measured activation energies of eliminations from silanes, halodisilanes and germanes in the gas, r²SCAN+rVV10 with zero-point terms was off by 0.18 eV on average (8%), and missed our mark on the changes between like reactions (0.28 eV off, or about 100% of their mean size). On those molecules ωB97M-V (7%) and CCSD(T) (5%) met our marks. The highest step of one atom's removal didn't predict the measured activation energies of eight whole etches of Si and SiO₂, and missed our mark. Three of those, all by halogens or their atoms, had a stage for which no path to a stable product was found, and the other five were off by 0.8 eV on average (about 80%). RPBE has no dispersion term, so can put a state that dispersion binds, as it does a large adsorbed molecule, far too high. The methods' agreement is therefore also counted without it. A value “on a cluster” is a hybrid's on the slab, corrected to the named method on a cluster that is cut from it, and so isn't independent of that hybrid's."], "members": [{"member": "1 Ge, bond to *Ge (a back bond)", "r²SCAN+rVV10": -0.37, "CCSD(T) on a cluster": -0.31, "HSE06-D3(BJ)": -0.26, "rev-vdW-DF2": -0.28, "RPBE": 0.06, "ωB97M-V": -0.35}, {"member": "2 Ge, bond to *Ge (a back bond)", "r²SCAN+rVV10": -0.37, "CCSD(T) on a cluster": -0.3, "HSE06-D3(BJ)": -0.25, "rev-vdW-DF2": -0.28, "RPBE": 0.07, "ωB97M-V": -0.35}, {"member": "3 Ge, bond to *Ge (a back bond)", "r²SCAN+rVV10": -0.37, "HSE06-D3(BJ)": -0.25, "rev-vdW-DF2": -0.27, "RPBE": 0.08, "ωB97M-V on a cluster": -0.29}, {"member": "none, bond to *Si (a back bond)", "r²SCAN+rVV10": -0.37, "CCSD(T) on a cluster": -0.32, "HSE06-D3(BJ)": -0.26, "rev-vdW-DF2": -0.28, "RPBE": 0.08, "ωB97M-V": -0.36}], "agreement": {"margin": 0.03, "all methods but CCSD(T) on a cluster and RPBE and ωB97M-V on a cluster": {"on_each_member's_sign": {"agree": 4, "disagree": 0}, "on_each_pair's_order": {"agree": 0, "disagree": 0, "too_close_to_tell": 6}}, "all methods": {"on_each_member's_sign": {"agree": 0, "disagree": 4}, "on_each_pair's_order": {"agree": 0, "disagree": 0, "too_close_to_tell": 6}}, "HSE06-D3(BJ) against r²SCAN+rVV10": {"on_each_member's_sign": {"agree": 4, "disagree": 0}, "on_each_pair's_order": {"agree": 0, "disagree": 0, "too_close_to_tell": 6}, "mean_difference": 0.115, "mean_absolute_difference_as_percent_of_the_mean_size": 31.1, "mean_absolute_difference_in_changes_between_members_as_percent_of_their_mean_size": null}, "rev-vdW-DF2 against r²SCAN+rVV10": {"on_each_member's_sign": {"agree": 4, "disagree": 0}, "on_each_pair's_order": {"agree": 0, "disagree": 0, "too_close_to_tell": 6}, "mean_difference": 0.0925, "mean_absolute_difference_as_percent_of_the_mean_size": 25.0, "mean_absolute_difference_in_changes_between_members_as_percent_of_their_mean_size": null}, "ωB97M-V against r²SCAN+rVV10": {"on_each_member's_sign": {"agree": 3, "disagree": 0}, "on_each_pair's_order": {"agree": 0, "disagree": 0, "too_close_to_tell": 3}, "mean_difference": 0.0167, "mean_absolute_difference_as_percent_of_the_mean_size": 4.5, "mean_absolute_difference_in_changes_between_members_as_percent_of_their_mean_size": null}, "RPBE against r²SCAN+rVV10": {"on_each_member's_sign": {"agree": 0, "disagree": 4}, "on_each_pair's_order": {"agree": 0, "disagree": 0, "too_close_to_tell": 6}, "mean_difference": 0.443, "mean_absolute_difference_as_percent_of_the_mean_size": 119.6, "mean_absolute_difference_in_changes_between_members_as_percent_of_their_mean_size": null}, "CCSD(T) on a cluster against r²SCAN+rVV10": {"on_each_member's_sign": {"agree": 3, "disagree": 0}, "on_each_pair's_order": {"agree": 0, "disagree": 0, "too_close_to_tell": 3}, "mean_difference": 0.06, "mean_absolute_difference_as_percent_of_the_mean_size": 16.2, "mean_absolute_difference_in_changes_between_members_as_percent_of_their_mean_size": null}}}, {"quantity": "the reaction energy, in eV", "methods_and_checks": ["Plane-wave PAW DFT on slabs in the DFT code, with no zero-point terms. A learned potential proposed the structures, r²SCAN+rVV10 converged them, and any other method is a single point on those. Where 17 saddles from the same search were set against experiments, mostly for small molecules on silicon and metals, r²SCAN+rVV10's energy from the gas was off by 0.38 eV on average (70% of their mean size), and too low in 16. Against seven measured activation energies of eliminations from silanes, halodisilanes and germanes in the gas, r²SCAN+rVV10 with zero-point terms was off by 0.18 eV on average (8%), and missed our mark on the changes between like reactions (0.28 eV off, or about 100% of their mean size). On those molecules ωB97M-V (7%) and CCSD(T) (5%) met our marks. The highest step of one atom's removal didn't predict the measured activation energies of eight whole etches of Si and SiO₂, and missed our mark. Three of those, all by halogens or their atoms, had a stage for which no path to a stable product was found, and the other five were off by 0.8 eV on average (about 80%). RPBE has no dispersion term, so can put a state that dispersion binds, as it does a large adsorbed molecule, far too high. The methods' agreement is therefore also counted without it. A value “on a cluster” is a hybrid's on the slab, corrected to the named method on a cluster that is cut from it, and so isn't independent of that hybrid's."], "members": [{"member": "1 Ge, bond to *Ge (a back bond)", "r²SCAN+rVV10": -1.18, "CCSD(T) on a cluster": -1.12, "HSE06-D3(BJ)": -0.92, "rev-vdW-DF2": -0.98, "RPBE": -0.6, "ωB97M-V": -1.16}, {"member": "2 Ge, bond to *Ge (a back bond)", "r²SCAN+rVV10": -1.16, "CCSD(T) on a cluster": -1.1, "HSE06-D3(BJ)": -0.91, "rev-vdW-DF2": -0.97, "RPBE": -0.61, "ωB97M-V": -1.14}, {"member": "3 Ge, bond to *Ge (a back bond)", "r²SCAN+rVV10": -1.13, "HSE06-D3(BJ)": -0.88, "rev-vdW-DF2": -0.94, "RPBE": -0.57, "ωB97M-V on a cluster": -1.09}, {"member": "none, bond to *Si (a back bond)", "r²SCAN+rVV10": -1.34, "CCSD(T) on a cluster": -1.31, "HSE06-D3(BJ)": -1.08, "rev-vdW-DF2": -1.15, "RPBE": -0.76, "ωB97M-V": -1.36}], "agreement": {"margin": 0.03, "all methods but CCSD(T) on a cluster and RPBE and ωB97M-V on a cluster": {"on_each_member's_sign": {"agree": 4, "disagree": 0}, "on_each_pair's_order": {"agree": 4, "disagree": 0, "too_close_to_tell": 2}}, "all methods": {"on_each_member's_sign": {"agree": 4, "disagree": 0}, "on_each_pair's_order": {"agree": 3, "disagree": 0, "too_close_to_tell": 3}}, "HSE06-D3(BJ) against r²SCAN+rVV10": {"on_each_member's_sign": {"agree": 4, "disagree": 0}, "on_each_pair's_order": {"agree": 4, "disagree": 0, "too_close_to_tell": 2}, "mean_difference": 0.255, "mean_absolute_difference_as_percent_of_the_mean_size": 21.2, "mean_absolute_difference_in_changes_between_members_as_percent_of_their_mean_size": 6.2}, "rev-vdW-DF2 against r²SCAN+rVV10": {"on_each_member's_sign": {"agree": 4, "disagree": 0}, "on_each_pair's_order": {"agree": 4, "disagree": 0, "too_close_to_tell": 2}, "mean_difference": 0.193, "mean_absolute_difference_as_percent_of_the_mean_size": 16.0, "mean_absolute_difference_in_changes_between_members_as_percent_of_their_mean_size": 4.6}, "ωB97M-V against r²SCAN+rVV10": {"on_each_member's_sign": {"agree": 3, "disagree": 0}, "on_each_pair's_order": {"agree": 2, "disagree": 0, "too_close_to_tell": 1}, "mean_difference": 0.00667, "mean_absolute_difference_as_percent_of_the_mean_size": 1.6, "mean_absolute_difference_in_changes_between_members_as_percent_of_their_mean_size": 22.2}, "RPBE against r²SCAN+rVV10": {"on_each_member's_sign": {"agree": 4, "disagree": 0}, "on_each_pair's_order": {"agree": 3, "disagree": 0, "too_close_to_tell": 3}, "mean_difference": 0.568, "mean_absolute_difference_as_percent_of_the_mean_size": 47.2, "mean_absolute_difference_in_changes_between_members_as_percent_of_their_mean_size": 16.9}, "CCSD(T) on a cluster against r²SCAN+rVV10": {"on_each_member's_sign": {"agree": 3, "disagree": 0}, "on_each_pair's_order": {"agree": 2, "disagree": 0, "too_close_to_tell": 1}, "mean_difference": 0.05, "mean_absolute_difference_as_percent_of_the_mean_size": 4.1, "mean_absolute_difference_in_changes_between_members_as_percent_of_their_mean_size": 16.7}}}]}